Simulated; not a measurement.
{"material": "amorphous Al₅₆Ca₄₄ oxynitride with 14% N", "family": "silicate glasses and oxynitrides", "design": {"base": "Al", "second": "Ca", "second_percent": 44, "third": null, "third_percent": 0, "fourth": null, "fourth_percent": 0, "nitrogen": 14}, "nominal_atomic_percent": {"Al": 25.5, "Ca": 20.03, "N": 7.63, "O": 46.84}, "method": "One cell of this glass, which learned potentials quenched from the melt and DFT then relaxed. One cell's values scatter about the glass's. Springs kept the hot anions from pairing. So fast a quench leaves more disorder than a real glass has, and the composition may really crystallise or unmix. VASP then calculated the cells in r²SCAN+rVV10 at one k-point, without spin. A cell counts as relaxed if no force is over 0.15 eV/Å. A learned potential proposes how the ions follow a strain or a field, and directions in which it slides are pinned. That can leave one cell's modulus a fifth too high. The moduli are Voigt's averages, an upper bound. Neighbours are counted within 1.32 times the cation's usual distance to its three nearest anions, and their means are over the cations. The mean bond length averages each kind of bond's median. The formation energy is from the elements' crystals and molecules, whose runs had their own cutoff and k-meshes, with no correction. The electrons' responses are plain r²SCAN's. The spectrum is of independent electrons on a finer mesh, with the empty bands raised by HSE06's shift. Tauc's line is fitted where α is 30,000 to 200,000 per cm, and no gap is given where it ends well below the cells' lowest transitions. The index is at 633 nm, from ε∞ in a finite field, with that spectrum's dispersion.", "check_against_measurements": {"summary": "Against measurements on dense films and bulk glasses of oxides and oxynitrides, this method's mean error, and its root-mean-square error in a change, were: density 1% low and 5% (45 cases); Young's modulus 18% low and 21% (29 cases); index 1% high and 3% (34 cases); dielectric constant κ 3% low and 37% (76 cases); Tauc gap 13% low and 23% (31 cases, and 1 with no value). Over amorphous materials of all sorts, they were 1% high and 2% for 50 bond lengths, and 1% high and 13% for 53 coordination numbers. No formation energy or thermal conductivity was compared.", "properties": {"density": {"bar": "met", "least_change_taken_as_resolved": "12%"}, "Young's modulus": {"bar": "missed, with an error in a change of 21% (23% among films), against a bar of 11% and 64% for predicting no change", "least_change_taken_as_resolved": "26%"}, "refractive index": {"bar": "missed, with an error in a change of 4.1% among films, against a bar of 3.5% and 19% for predicting no change", "least_change_taken_as_resolved": "7%"}, "dielectric constant κ": {"bar": "missed, with an error in a change of 37% (45% among films), against a bar of 15% and 90% for predicting no change", "least_change_taken_as_resolved": "57%"}, "Tauc gap": {"bar": "missed, with an error in a change of 23%, against a bar of 9% and 39% for predicting no change", "least_change_taken_as_resolved": "26%"}, "mean bond length": {"bar": "missed, with an error in a change of 2.7% among films, against a bar of 2% and 22% for predicting no change", "least_change_taken_as_resolved": "4%"}, "mean coordination number": {"bar": "missed, with an error in a change of 13% (15% among films), against a bar of 10% and 69% for predicting no change", "least_change_taken_as_resolved": "17%"}}}, "atoms_in_the_cell": {"Al": 26, "Ca": 20, "N": 8, "O": 47}, "density_g_per_cm3": 3.012, "youngs_modulus_gpa": 96.965, "mean_coordination": 4.891, "mean_bond_length_angstrom": 2.1, "formation_energy_ev_per_atom": -2.957, "static_dielectric_constant": 10.647, "refractive_index": 1.785, "tauc_gap_ev": 4.699, "bulk_modulus_gpa": 74.087, "shear_modulus_gpa": 37.822, "electronic_dielectric_constant": 3.105, "hse06_gap_between_levels_at_gamma_ev": 4.025, "failures": [], "structure_from_the_learned_potential": {"cubic_cell_side_angstrom": 10.942, "positions_angstrom": {"Al": [[0.536, 9.021, 3.604], [6.591, 10.761, 8.972], [10.769, 7.527, 0.989], [5.403, 7.45, 5.007], [3.066, 9.358, 4.606], [3.795, 1.613, 4.12], [8.524, 7.418, 10.44], [10.849, 1.045, 10.487], [1.658, 10.187, 8.472], [7.349, 5.011, 8.962], [3.043, 7.918, 7.211], [10.185, 5.572, 7.521], [4.347, 3.137, 1.619], [9.514, 4.496, 2.576], [9.25, 10.033, 1.413], [3.856, 3.267, 6.05], [1.712, 3.332, 3.566], [4.119, 5.107, 3.777], [1.166, 6.085, 2.404], [5.912, 10.244, 3.908], [10.026, 1.939, 2.265], [6.638, 8.922, 0.809], [4.261, 5.478, 7.304], [5.258, 0.167, 1.364], [10.091, 3.203, 5.281], [0.229, 8.625, 6.329]], "Ca": [[1.439, 6.812, 9.477], [7.592, 1.704, 0.112], [9.391, 0.184, 4.833], [9.866, 4.25, 10.562], [7.543, 9.044, 6.734], [3.671, 8.141, 1.563], [1.37, 0.668, 5.839], [5.04, 3.229, 9.506], [1.794, 0.107, 1.905], [5.524, 7.752, 9.062], [3.913, 10.734, 9.76], [4.675, 0.318, 6.788], [6.2, 5.611, 1.385], [6.791, 2.318, 3.917], [8.864, 7.385, 3.543], [1.123, 3.075, 7.872], [7.401, 5.096, 5.571], [8.655, 2.168, 7.749], [9.667, 9.647, 9.112], [1.424, 6.059, 5.416]], "N": [[2.433, 2.713, 5.125], [2.821, 8.774, 8.788], [10.442, 5.717, 1.585], [8.357, 8.38, 1.131], [10.701, 3.201, 3.508], [2.34, 5.056, 3.332], [6.353, 10.473, 10.797], [2.012, 8.494, 5.798]], "O": [[5.712, 9.636, 7.922], [5.578, 7.569, 0.389], [0.184, 4.978, 8.869], [8.131, 0.033, 8.129], [5.205, 0.791, 3.178], [8.169, 5.228, 3.422], [10.709, 7.179, 7.147], [1.624, 7.141, 0.987], [2.313, 9.049, 3.083], [5.178, 3.877, 3.032], [4.681, 7.248, 6.662], [0.521, 10.836, 3.872], [5.36, 1.908, 0.842], [8.855, 3.126, 1.54], [4.451, 4.412, 0.451], [5.048, 2.146, 5.416], [3.278, 0.116, 4.85], [10.412, 2.282, 9.358], [8.468, 5.224, 7.632], [5.707, 5.421, 8.406], [1.033, 10.745, 10.028], [5.505, 1.205, 8.715], [7.904, 5.767, 10.47], [2.561, 0.641, 7.849], [9.395, 0.088, 10.897], [0.212, 9.982, 7.437], [2.971, 2.284, 2.548], [7.438, 3.325, 9.445], [10.304, 7.645, 10.24], [8.317, 3.004, 5.403], [0.353, 1.68, 1.108], [3.67, 3.74, 7.714], [10.73, 4.612, 6.131], [8.949, 0.511, 2.546], [0.416, 7.179, 3.652], [10.035, 8.941, 4.987], [10.744, 9.137, 1.9], [4.862, 6.667, 3.499], [2.634, 6.183, 7.54], [7.126, 7.345, 5.211], [10.511, 1.865, 6.334], [7.845, 8.16, 9.003], [4.837, 9.101, 4.747], [4.533, 4.882, 5.558], [7.16, 10.681, 5.002], [5.986, 9.563, 2.317], [3.694, 10.426, 0.98]]}}, "structure_relaxed_by_dft": {"cubic_cell_side_angstrom": 10.928, "positions_angstrom": {"Al": [[0.529, 9.009, 3.593], [6.595, 10.744, 8.959], [10.746, 7.514, 0.984], [5.396, 7.439, 4.995], [3.068, 9.345, 4.588], [3.789, 1.618, 4.109], [8.507, 7.406, 10.419], [10.836, 1.044, 10.479], [1.663, 10.173, 8.473], [7.342, 5.008, 8.952], [3.042, 7.907, 7.207], [10.175, 5.569, 7.515], [4.338, 3.135, 1.617], [9.494, 4.485, 2.571], [9.224, 10.02, 1.415], [3.851, 3.259, 6.049], [1.698, 3.318, 3.56], [4.111, 5.098, 3.767], [1.154, 6.069, 2.396], [5.906, 10.235, 3.901], [10.01, 1.93, 2.265], [6.623, 8.909, 0.805], [4.254, 5.469, 7.296], [5.251, 0.167, 1.357], [10.072, 3.203, 5.278], [0.238, 8.617, 6.32]], "Ca": [[1.437, 6.801, 9.471], [7.574, 1.7, 0.103], [9.38, 0.194, 4.852], [9.844, 4.241, 10.542], [7.528, 9.027, 6.724], [3.647, 8.13, 1.53], [1.375, 0.67, 5.839], [5.038, 3.223, 9.49], [1.795, 0.095, 1.895], [5.502, 7.739, 9.043], [3.927, 10.725, 9.746], [4.669, 0.323, 6.783], [6.199, 5.614, 1.389], [6.788, 2.307, 3.921], [8.852, 7.376, 3.542], [1.132, 3.075, 7.862], [7.385, 5.092, 5.574], [8.653, 2.156, 7.746], [9.662, 9.637, 9.098], [1.419, 6.054, 5.412]], "N": [[2.43, 2.707, 5.117], [2.824, 8.76, 8.787], [10.419, 5.708, 1.577], [8.343, 8.366, 1.122], [10.677, 3.189, 3.507], [2.33, 5.042, 3.321], [6.344, 10.462, 10.781], [2.02, 8.481, 5.789]], "O": [[5.699, 9.627, 7.915], [5.566, 7.557, 0.38], [0.185, 4.97, 8.861], [8.133, 0.022, 8.112], [5.197, 0.795, 3.167], [8.155, 5.215, 3.43], [10.708, 7.171, 7.136], [1.616, 7.134, 0.983], [2.308, 9.035, 3.071], [5.174, 3.866, 3.028], [4.679, 7.236, 6.651], [0.519, 10.819, 3.876], [5.343, 1.908, 0.826], [8.835, 3.115, 1.536], [4.445, 4.415, 0.449], [5.045, 2.143, 5.411], [3.277, 0.115, 4.836], [10.404, 2.278, 9.347], [8.457, 5.228, 7.62], [5.702, 5.409, 8.392], [1.028, 10.723, 10.025], [5.523, 1.213, 8.693], [7.892, 5.757, 10.465], [2.568, 0.645, 7.848], [9.379, 0.091, 10.887], [0.224, 9.975, 7.425], [2.962, 2.277, 2.536], [7.445, 3.323, 9.432], [10.284, 7.633, 10.218], [8.302, 2.997, 5.407], [0.358, 1.679, 1.114], [3.661, 3.737, 7.71], [10.716, 4.612, 6.12], [8.931, 0.502, 2.553], [0.417, 7.17, 3.648], [10.023, 8.931, 4.984], [10.717, 9.121, 1.898], [4.849, 6.662, 3.488], [2.628, 6.175, 7.535], [7.122, 7.341, 5.191], [10.5, 1.862, 6.327], [7.826, 8.153, 8.988], [4.836, 9.091, 4.745], [4.521, 4.878, 5.549], [7.154, 10.673, 4.999], [5.976, 9.554, 2.311], [3.684, 10.412, 0.971]]}}, "run_times": ["melt and quench on the learned potential PET-MAD-S 1.6 (with VASP's single points, to correct its pressure), 6 runs (99 to 103 atoms): 5,976 to 7,716 s each on 4 vCPUs (AMD EPYC).", "r²SCAN+rVV10 relaxation in VASP, 6 runs (99 to 103 atoms): 236 to 576 s each on 16 vCPUs (AMD EPYC, Intel Xeon).", "r²SCAN response to a field in VASP, 4 runs (99 to 103 atoms): 866 to 1,781 s each on 16 vCPUs (AMD EPYC).", "r²SCAN+rVV10 force constants in VASP, 4 runs (99 to 103 atoms): 300 to 834 s each on 16 vCPUs (AMD EPYC).", "r²SCAN+rVV10 elastic constants in VASP, 6 runs (99 to 103 atoms): 644 to 1,561 s each on 16 vCPUs (AMD EPYC, Intel Xeon).", "HSE06 levels in VASP, 4 runs (99 to 103 atoms): 137 to 225 s each on 16 vCPUs (AMD EPYC, Intel Xeon).", "r²SCAN optical spectrum in VASP, 4 runs (99 to 103 atoms): 651 to 808 s each on 16 vCPUs (AMD EPYC, Intel Xeon)."]}